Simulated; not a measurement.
{"formula": "SrMnO3", "space_group": "P6_3/mmc", "property": "infrared spectrum", "method": {"name": "PBEsol+U (U = 3.9 eV on Mn), from the harmonic vibrations at Γ and the Born charges", "program": "dft", "known_error": "In our tests of r²SCAN on 200 measured infrared and Raman lines of 41 crystals, half of the frequencies were within 1.6% and nine in ten within 7%, soft ones worst, but no intensity was compared with a measurement; none of those tests was in PBEsol+U."}, "notes": ["The lines are at their harmonic, transverse frequencies, and a negative one is imaginary. Stability away from Γ wasn't calculated. Only some are described one by one, mostly the strongest. Intensities are areas, averaged over directions and for a mole of the formula as it's written. A relative one has the largest as 100, and is null where symmetry forbids the line. Brackets give the direction of the field that is absorbed. Only the main shares of the kinetic energy are given. A line with no motion named may still stretch bonds.", "The remaining notes are on the crystal's structure and ground state.", "In our tests on oxides, the gap in r²SCAN with a U missed measured ones by 0.5 eV on average, and was about as often too wide as too narrow.", "r²SCAN+U can choose the wrong magnetic order, or give one to a crystal that really has none."], "structure": {"cell": {"a": 5.448, "c": 9.077}, "sites": [["Sr", "2a", 0, 0, 0], ["Sr", "2c", "1/3", "2/3", 0.25], ["Mn", "4f", "1/3", "2/3", 0.6131], ["O", "6g", 0.5, 0, 0], ["O", "6h", 0.8189, 0.6378, 0.25]], "relaxed_in": "r²SCAN+U (U = 1.7 eV on Mn)", "starting_structure": "a measured one from the Crystallography Open Database"}, "values": {"infrared_active_lines": 12, "strongest_line_cm-1": null, "as_calculated_for_the_unstable_structure": {"strongest_line_cm-1": 639, "its_intensity_km_per_mol": 1507, "total_intensity_km_per_mol": 5775, "highest_polar_longitudinal_frequency_cm-1": 814, "lines": [{"frequency_cm-1": -72, "symmetry": "E2u", "relative_intensity": null, "raman_active": false, "kinetic_energy": "O 73%, Mn 17%"}, {"frequency_cm-1": -62, "symmetry": "B1u", "relative_intensity": null, "raman_active": false, "kinetic_energy": "O 100%"}, {"frequency_cm-1": 137, "symmetry": "E1u (⊥ c)", "relative_intensity": 18, "raman_active": false, "kinetic_energy": "Sr 62%, O 32%"}, {"frequency_cm-1": 334, "symmetry": "A2u (∥ c)", "relative_intensity": 54, "raman_active": false, "kinetic_energy": "O 63%, Mn 36%"}, {"frequency_cm-1": 419, "symmetry": "E1u (⊥ c)", "relative_intensity": 16, "raman_active": false, "kinetic_energy": "O 81%, Mn 18%"}, {"frequency_cm-1": 461, "symmetry": "A2u (∥ c)", "relative_intensity": 72, "raman_active": false, "kinetic_energy": "O 85%", "motion": "stretches Mn–O"}, {"frequency_cm-1": 537, "symmetry": "E1u (⊥ c)", "relative_intensity": 63, "raman_active": false, "kinetic_energy": "O 79%, Mn 20%", "motion": "stretches Mn–O"}, {"frequency_cm-1": 639, "symmetry": "E1u (⊥ c)", "relative_intensity": 100, "raman_active": false, "kinetic_energy": "O 94%", "motion": "stretches Mn–O"}, {"frequency_cm-1": 739, "symmetry": "A2u (∥ c)", "relative_intensity": 34, "raman_active": false, "kinetic_energy": "O 99%", "motion": "stretches Mn–O"}, {"frequency_cm-1": 821, "symmetry": "B2u", "relative_intensity": null, "raman_active": false, "kinetic_energy": "O 89%", "motion": "stretches Mn–O"}], "all_absorbing_lines_cm-1": [41, 129, 136, 137, 155, 328, 334, 419, 461, 537, 639, 739], "their_relative_intensities": [7, 2, 6, 18, 8, 2, 54, 16, 72, 63, 100, 34]}}, "ground_state": {"method": "r²SCAN+U", "program": "dft", "energy_above_hull_meV_per_atom": 0, "magnetic_order": "antiferromagnetic"}, "notes_on_the_results": {"notes": ["Perturbation theory here doesn't take r²SCAN+U with spin, so the crystal was relaxed again in PBEsol+U, with a U of 3.9 eV on Mn. These results are for that crystal, and the structure that is given is the one from which it began. The new cell is 1.0% smaller, and its gap on the k-mesh is 1.89 eV.", "By symmetry, the optical modes are 2A1g + 2E1g + 4E2g, seen in Raman spectra alone; 5A2u + 7E1u, seen in infrared spectra alone; and A1u + A2g + 3B1g + 2B1u + 5B2u + 6E2u, seen in neither.", "No line or strength counts as a value, since the structure is unstable.", "The Born charges, as means over directions and each element's atoms, are 2.77 for Sr, 4.47 for Mn and −2.41 for O.", "An imaginary frequency means that in PBEsol+U the crystal would distort along that vibration. Moving the atoms along the vibration at 72i cm⁻¹ would lower the space group to Cmc2_1 or C222_1, or further, depending on how its components are combined."]}, "run_times": {"this_property": ["PBEsol+U single point, 2 runs (20 atoms, spin-polarised): 15 s (75 k-points) and 91 s (196 k-points) on 4 vCPUs.", "PBEsol+U relaxation (20 atoms, 75 k-points, spin-polarised, 5 steps): 20 s on 16 vCPUs (AMD EPYC).", "PBEsol+U single point with band energies (20 atoms, 196 k-points, bands at 48 k-points, spin-polarised): 21 s on 16 vCPUs (AMD EPYC).", "PBEsol+U single point with band energies (20 atoms, 196 k-points, bands at 12 k-points, spin-polarised): 93 s on 4 vCPUs (Intel Xeon).", "PBEsol+U DFPT Γ-point phonons, permittivity and Born charges with their ground state (20 atoms, 75 k-points, 144-point k-mesh for the field's response in a reduced basis, spin-polarised): 6.3 min on 16 vCPUs (AMD EPYC).", "Together these used 2.1 vCPU-hours."]}}